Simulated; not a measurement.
{"formula": "Bi3InO6", "space_group": "R-3", "property": "surface energy and band edges", "of": {"face": "(1 1 -2 0)", "termination": "Bi, with O at 0.60 Å beneath it as cut"}, "method": {"name": "r²SCAN on a slab", "program": "dft"}, "notes": ["The slab is bare and stoichiometric. A learned potential (PET-OMat) chose its cut and starting positions, from which r²SCAN relaxed it.", "The values leave out spin–orbit coupling.", "The remaining notes are on the crystal's structure and ground state.", "With spin–orbit coupling a gap in r²SCAN is usually too narrow, so it needn't be nearer the real one than the gap without."], "caution": "Some of these results are doubtful; see the notes after them.", "structure": {"cell": {"a": 10.327, "c": 10.749}, "sites": [["Bi", "18f", 0.05, 0.2571, 0.2031], ["In", "3a", 0, 0, 0], ["In", "3b", 0, 0, 0.5], ["O", "18f", 0.0202, 0.1725, 0.8715], ["O", "18f", 0.0562, 0.2017, 0.3936]], "relaxed_in": "r²SCAN", "starting_structure": "a calculated one from the Alexandria database", "slab": {"atoms": 60, "thickness_A": 15.5, "surface_cell": {"a": 6.96, "b": 9.32, "gamma": 98.8}}}, "values": {"surface_energy_J_per_m2": null, "ionisation_energy_eV": null, "electron_affinity_eV": null}, "ground_state": {"method": "r²SCAN", "program": "dft", "energy_above_hull_meV_per_atom": 59, "magnetic_order": "none"}, "notes_on_the_results": {"notes": ["More than 3.5 Å below the face, neighbouring atoms move 0.6 Å against each other as the slab relaxes, so it may no longer be a piece of this crystal. So its figures are unreliable, and none is given as a value.", "The cut breaks 6.2 Bi–O (2.37 Å) bonds per nm², besides 12.5 Bi–O (2.72 to 2.86 Å) contacts, for the two new faces together.", "The remaining notes are on the crystal's structure and ground state.", "Without spin–orbit coupling, a wide gap in r²SCAN of an oxide of Bi is typically within about 10% of the measured edge of absorption."], "on_the_method": {"known_error": "None applies, since it gives no value."}}, "run_times": {"this_property": ["The learned potential PET-OMat, first guess at the structure, which DFT may not use (20 atoms): 10 s on 4 vCPUs (AMD EPYC).", "The learned potential PET-OMat, screening and relaxations of candidate slabs, 4 runs (at most 128 atoms): from 1.7 min (1 face) to 5.3 min (14 faces) on 16 vCPUs, summing to 11 min.", "r²SCAN relaxation in a fixed cell, 4 runs (cell with vacuum): from 32 s (60 atoms, 6 k-points, 8 steps) to 2.8 min (160 atoms, 3 k-points, 8 steps) on 16 vCPUs, summing to 5.5 min.", "r²SCAN single point, 10 runs: from 23 s (60 atoms, 9 k-points, cell with vacuum) to 4.8 min (60 atoms, 64 k-points, cell with vacuum) on 16 vCPUs, summing to 16 min.", "r²SCAN single point, 4 runs (20 atoms): from 9 s to 28 s (both of those: 36 k-points) on 4 vCPUs, summing to 60 s.", "r²SCAN single point with band energies (160 atoms, 3 k-points, bands at 11 k-points, cell with vacuum): 1.8 min on 16 vCPUs (AMD EPYC).", "r²SCAN single point with band energies, 2 runs (20 atoms, bands at 1 k-point): 5 s (3×3×3 k-mesh) and 8 s (54 k-points) on 4 vCPUs (AMD EPYC).", "HSE06 single point with band energies (20 atoms, 54 k-points, bands at 3 k-points): 30 s on 16 vCPUs (AMD EPYC).", "HSE06 single point (100 atoms, 2 k-points, cell with vacuum): 4.8 min on 16 vCPUs (Intel Xeon).", "Together these used 10 vCPU-hours.", "These runs were for 5 cuts of its faces together."]}}